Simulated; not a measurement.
{"material": "amorphous SiO₂/largely crystalline HfO₂ with an oxide layer of 50% Dy and 50% Nd", "family": "dipole layers between amorphous silica and largely crystalline hafnia", "design": {"dopant": "Dy", "codopant": "Nd", "share": 50}, "added_cations_1e14_per_cm2": {"Dy": 3.63, "Nd": 3.63}, "method": "Learned potentials made this structure. NEP89 quenched the two films, and PET-MAD relaxed them, and then, with every mass set to 25 u, melted the middle of the stack at 5000 K, held it at 3200 K for 4.5 ps, cooled it to 1400 K in 9 ps and then to 100 K, and relaxed it. r²SCAN in our DFT code at 500 eV (PAW, Γ point, dipole correction) then relaxed it for up to 12 steps, towards 0.12 eV/Å. Atoms tagged 0 stayed where the potentials put them, and those tagged 2 moved as one body. The undoped stacks' and crystalline oxides' values were calculated beforehand in our DFT code, with the same PAW files. A threshold shift is the vacuum step of a blank, which is the same stack with a layer of HfO₂, less this stack's. The learned potential is poor for open 4f shells, so it melted Y in place of Dy, and only the DFT relaxation tells the two apart. There Dy is trivalent, with its 4f electrons held in the core, so their levels are left out of the gap. The learned potential is poor for open 4f shells, so it melted La in place of Nd, and only the DFT relaxation tells the two apart. There Nd is trivalent, with its 4f electrons held in the core, so their levels are left out of the gap.", "check_against_measurements": "This method missed its check: for six elements, differences between mean shifts were 0.32 V off, where 0.25 was allowed and predicting no change gives 0.44. That supports a large change's direction, and not its size. The other quantities are unchecked. Measured with Dy alone, in other stacks: about −0.25 V from a 1 nm cap, of which an unknown share reached the interface (Van Elshocht et al., Journal of Vacuum Science and Technology B 27, 209, 2009). No measured shift was compared for Nd.", "limits": "There is no silicon channel, gate metal or fixed charge, and the layer was put at the interface by hand. The potentials have no explicit long-range electrostatics. PET-MAD's energies favour large dipoles more than r²SCAN's do, so it probably exaggerates differences between layers. The slab's free faces can set its gap. The melt's height is fixed by an assumed volume for each oxide, which the added thickness mostly repeats.", "note": "This is one small glass. Its step scatters from glass to glass by 0.6 to 1.2 V, depending on the layer, so only the mean of many is a prediction. A state's shares are as our DFT code divides it among the atoms, and another division would give other shares.", "caution": "Some of these results are doubtful; see the notes after them.", "zero_of_the_shifts": "The blank only adds HfO₂ to HfO₂, which should shift nothing, yet its vacuum step lies 0.26 ± 0.05 V from that of the stack with no layer, for an unknown cause. So the zero of these shifts is unsure by about that much, and those from the blank were mostly more negative than the measured ones.", "threshold_shift_of_all_cells_V": {"mean": -0.592, "standard_error": 0.069, "cells": 128, "mean_from_the_stack_with_no_layer": -0.327}, "r2SCAN": {"vacuum_step_hafnia_less_silica_eV": -1.804, "slab_gap_eV": 3.833, "highest_filled_state_shares": {"O": 0.94, "Si": 0.04, "Hf": 0.0, "Dy": 0.02, "Nd": 0.0}, "lowest_empty_state_shares": {"O": 0.4, "Si": 0.0, "Hf": 0.6, "Dy": 0.0, "Nd": 0.0}, "threshold_shift_V": 1.007, "largest_force_left_eV_per_angstrom": 0.089, "dopants": {"Dy": {"effective_coordination_number": 5.72, "oxygen_bond_angstrom": 2.266, "share_of_its_oxygens_on_Si": 0.57, "share_of_its_oxygens_on_Hf": 0.61}, "Nd": {"effective_coordination_number": 5.87, "oxygen_bond_angstrom": 2.4, "share_of_its_oxygens_on_Si": 0.58, "share_of_its_oxygens_on_Hf": 0.58}}, "Si_O_Si_bridges": 38, "oxygens_on_one_Si": 20, "O_O_bonds": 0}, "structure_from_the_learned_potentials": {"cell_angstrom": [10.5, 10.5, 29.0], "elements": "O Si O O Si O O O Si O O O Si Si O O Si O O Si Si Si O O O O O O O Si Si O O Si O Si Si O Si O O O O O O O Si O O Si O Si O Si O Si O O O Si O O O Si O O Si Si O O O O O O Hf O O Hf O Hf O Hf O O Hf O O O O O O Hf O O Hf Hf O O Hf O Hf O O O O O O Hf Hf Hf O Hf O Hf Hf O Hf O O O O Hf O O O Hf Hf O O Hf O O O Hf O O Hf O O O Hf O O O Dy Nd O O Dy O O Nd O O Dy O Nd O O Nd Dy O O O", "tags": "11101001111001111000000001101101110011010000100011111010011010010000101122212222121121212211212111112211211111222112112211221221122212111222122111111111111111111111", "positions_angstrom": [[0.476, 8.904, 11.958], [9.378, 9.23, 11.639], [6.019, 6.209, 9.001], [5.727, 4.44, 7.184], [7.386, 6.594, 15.169], [9.86, 3.636, 5.784], [4.069, 10.345, 7.523], [5.274, 2.593, 17.902], [2.16, 10.467, 15.003], [6.932, 3.907, 9.591], [9.055, 3.227, 14.338], [3.89, 1.062, 5.18], [5.192, 7.603, 5.968], [5.944, 1.025, 10.827], [5.216, 2.106, 14.4], [3.276, 5.694, 8.966], [1.66, 6.031, 9.122], [2.062, 2.992, 5.533], [9.553, 6.292, 5.942], [6.739, 4.906, 8.342], [4.602, 10.347, 5.978], [10.162, 10.208, 6.41], [0.714, 2.523, 7.72], [4.682, 3.587, 5.096], [3.867, 2.398, 7.439], [8.745, 9.848, 12.981], [1.469, 9.08, 14.407], [0.279, 1.008, 5.613], [8.791, 2.125, 8.918], [8.665, 8.806, 9.263], [3.622, 2.554, 5.819], [0.948, 4.698, 9.739], [7.29, 1.949, 11.215], [1.99, 3.883, 16.525], [6.201, 0.14, 6.145], [4.479, 6.776, 8.812], [1.575, 8.195, 13.017], [0.547, 1.999, 10.153], [4.22, 1.172, 8.465], [3.155, 0.695, 9.594], [7.399, 4.626, 5.208], [4.439, 8.884, 5.27], [8.222, 4.952, 7.655], [5.248, 6.187, 5.174], [5.6, 1.451, 9.29], [1.017, 6.368, 7.65], [5.783, 4.693, 5.592], [9.318, 7.638, 8.278], [2.856, 0.78, 13.748], [0.417, 3.541, 10.762], [9.516, 9.969, 10.148], [4.458, 0.954, 13.533], [6.307, 9.992, 11.022], [8.778, 4.847, 6.109], [4.663, 7.558, 16.702], [7.301, 9.563, 6.648], [8.658, 9.953, 5.869], [0.865, 0.565, 15.766], [1.484, 7.403, 9.911], [10.303, 7.266, 7.034], [8.36, 7.69, 18.972], [10.142, 0.188, 7.964], [4.367, 7.405, 7.339], [8.09, 2.931, 10.14], [7.586, 9.566, 8.25], [0.325, 8.695, 6.38], [10.347, 1.604, 8.732], [0.586, 2.57, 6.105], [9.257, 3.738, 10.931], [6.732, 8.081, 6.245], [8.372, 8.089, 10.795], [4.342, 7.94, 9.942], [8.756, 9.466, 21.889], [5.257, 6.743, 22.089], [1.758, 8.217, 23.474], [7.08, 5.327, 20.115], [3.499, 1.821, 23.898], [0.004, 0.381, 22.368], [5.25, 4.214, 21.892], [0.004, 5.63, 22.375], [10.37, 5.378, 20.255], [5.259, 8.216, 23.479], [3.429, 2.939, 19.769], [0.165, 8.207, 19.851], [7.005, 0.379, 22.376], [3.579, 5.438, 20.178], [7.003, 1.819, 23.903], [7.1, 2.753, 19.729], [0.007, 9.512, 23.842], [1.755, 6.742, 22.087], [8.781, 5.298, 18.002], [8.717, 3.99, 19.755], [1.754, 1.493, 22.082], [6.991, 10.261, 20.115], [8.751, 2.966, 23.479], [3.696, 6.5, 18.187], [1.487, 0.156, 18.322], [1.672, 5.882, 18.527], [8.859, 9.412, 19.794], [9.084, 2.766, 17.794], [1.751, 2.965, 23.476], [7.01, 9.512, 23.852], [0.597, 4.317, 15.822], [3.475, 10.134, 15.966], [3.507, 7.073, 23.898], [5.617, 7.506, 19.21], [3.55, 0.066, 20.24], [5.144, 9.321, 19.738], [0.028, 1.532, 18.568], [5.422, 9.263, 15.983], [0.004, 1.818, 23.899], [3.505, 5.63, 22.373], [8.756, 6.743, 22.088], [1.765, 9.423, 19.828], [1.805, 4.214, 19.791], [8.754, 1.496, 22.086], [8.69, 4.026, 16.105], [7.173, 2.729, 16.055], [3.509, 9.515, 23.85], [0.008, 7.07, 23.903], [10.444, 0.235, 20.288], [10.303, 6.715, 18.545], [5.262, 9.464, 21.893], [5.255, 1.492, 22.089], [5.394, 10.178, 17.875], [8.758, 8.216, 23.476], [7.004, 5.628, 22.377], [1.489, 3.111, 17.95], [1.026, 3.711, 12.209], [3.504, 0.379, 22.372], [6.995, 4.261, 23.853], [1.761, 9.464, 21.889], [3.204, 8.275, 19.122], [5.251, 2.967, 23.478], [1.133, 6.717, 13.344], [0.017, 2.874, 20.027], [6.942, 6.461, 18.143], [8.746, 4.216, 21.895], [7.009, 7.069, 23.904], [1.752, 4.214, 21.893], [5.272, 3.821, 19.721], [10.497, 4.261, 23.849], [3.5, 4.264, 23.85], [5.304, 5.14, 18.16], [7.14, 1.334, 17.798], [9.655, 9.332, 15.775], [4.822, 1.344, 11.982], [9.064, 0.068, 18.111], [0.133, 4.882, 13.713], [7.21, 10.443, 15.851], [6.828, 5.294, 16.067], [5.576, 8.219, 12.06], [3.14, 5.062, 16.69], [2.995, 2.748, 15.934], [2.493, 9.22, 10.29], [0.042, 7.794, 16.953], [7.563, 1.433, 13.992], [5.244, 10.012, 13.911], [8.866, 5.965, 14.867], [3.407, 1.284, 17.831], [5.078, 3.74, 16.057], [7.388, 7.733, 16.38], [3.027, 8.512, 12.337], [6.474, 7.14, 13.978]]}, "structure_after_r2SCAN": {"cell_angstrom": [10.5, 10.5, 29.0], "elements": "O Si O O Si O O O Si O O O Si Si O O Si O O Si Si Si O O O O O O O Si Si O O Si O Si Si O Si O O O O O O O Si O O Si O Si O Si O Si O O O Si O O O Si O O Si Si O O O O O O Hf O O Hf O Hf O Hf O O Hf O O O O O O Hf O O Hf Hf O O Hf O Hf O O O O O O Hf Hf Hf O Hf O Hf Hf O Hf O O O O Hf O O O Hf Hf O O Hf O O O Hf O O Hf O O O Hf O O O Dy Nd O O Dy O O Nd O O Dy O Nd O O Nd Dy O O O", "tags": "11101001111001111000000001101101110011010000100011111010011010010000101122212222121121212211212111112211211111222112112211221221122212111222122111111111111111111111", "positions_angstrom": [[0.518, 8.905, 11.86], [9.418, 9.234, 11.593], [6.016, 6.211, 9.001], [5.727, 4.44, 7.184], [7.466, 6.662, 14.777], [9.86, 3.636, 5.784], [4.069, 10.345, 7.523], [5.42, 2.695, 17.527], [2.167, 10.637, 14.796], [6.977, 3.957, 9.627], [9.141, 3.263, 13.979], [3.89, 1.062, 5.18], [5.192, 7.603, 5.968], [6.041, 1.007, 10.692], [5.316, 2.125, 14.103], [3.297, 5.676, 8.952], [1.68, 6.004, 9.095], [2.062, 2.992, 5.533], [9.553, 6.292, 5.942], [6.739, 4.906, 8.342], [4.602, 10.347, 5.978], [10.162, 10.208, 6.41], [0.714, 2.523, 7.72], [4.682, 3.587, 5.096], [3.867, 2.398, 7.439], [8.862, 9.889, 12.962], [1.476, 9.225, 14.257], [0.279, 1.008, 5.613], [8.811, 2.162, 8.907], [8.668, 8.812, 9.257], [3.622, 2.554, 5.819], [0.982, 4.644, 9.646], [7.344, 1.972, 11.172], [2.12, 3.922, 16.111], [6.201, 0.14, 6.145], [4.479, 6.776, 8.812], [1.651, 8.274, 12.925], [0.577, 1.937, 10.142], [4.22, 1.172, 8.465], [3.157, 0.733, 9.586], [7.399, 4.626, 5.208], [4.439, 8.884, 5.27], [8.222, 4.952, 7.655], [5.248, 6.187, 5.174], [5.666, 1.428, 9.174], [1.017, 6.368, 7.65], [5.783, 4.693, 5.592], [9.318, 7.638, 8.278], [2.864, 0.884, 13.499], [0.527, 3.492, 10.695], [9.507, 10.004, 10.125], [4.47, 1.004, 13.285], [6.485, 10.008, 10.926], [8.778, 4.847, 6.109], [4.7, 7.669, 16.261], [7.301, 9.563, 6.648], [8.658, 9.953, 5.869], [0.849, 0.762, 15.52], [1.506, 7.353, 9.916], [10.303, 7.266, 7.034], [8.493, 7.749, 18.557], [10.142, 0.188, 7.964], [4.367, 7.405, 7.339], [8.159, 2.988, 10.136], [7.586, 9.566, 8.25], [0.325, 8.695, 6.38], [10.347, 1.604, 8.732], [0.586, 2.57, 6.105], [9.363, 3.744, 10.926], [6.732, 8.081, 6.245], [8.44, 8.074, 10.785], [4.317, 7.971, 9.897], [8.898, 9.529, 21.443], [5.398, 6.806, 21.642], [1.899, 8.28, 23.028], [7.216, 5.407, 19.678], [3.64, 1.884, 23.452], [0.145, 0.444, 21.922], [5.392, 4.277, 21.446], [0.145, 5.693, 21.929], [10.512, 5.439, 19.821], [5.401, 8.28, 23.033], [3.563, 3.026, 19.374], [0.31, 8.284, 19.376], [7.146, 0.442, 21.929], [3.714, 5.516, 19.748], [7.144, 1.882, 23.457], [7.241, 2.84, 19.338], [0.148, 9.575, 23.395], [1.896, 6.806, 21.64], [8.923, 5.348, 17.583], [8.88, 4.035, 19.318], [1.895, 1.556, 21.636], [7.136, 10.339, 19.663], [8.892, 3.029, 23.033], [3.813, 6.578, 17.74], [1.667, 0.237, 17.918], [1.803, 5.963, 18.098], [9.007, 9.471, 19.348], [9.193, 2.814, 17.387], [1.893, 3.028, 23.03], [7.152, 9.576, 23.406], [0.707, 4.351, 15.444], [3.505, 10.301, 15.718], [3.648, 7.136, 23.452], [5.752, 7.593, 18.745], [3.689, 0.154, 19.803], [5.271, 9.39, 19.317], [0.181, 1.576, 18.082], [5.473, 9.385, 15.656], [0.145, 1.881, 23.453], [3.646, 5.693, 21.927], [8.897, 6.806, 21.641], [1.908, 9.486, 19.389], [1.925, 4.297, 19.353], [8.895, 1.559, 21.64], [8.779, 4.087, 15.717], [7.263, 2.809, 15.696], [3.65, 9.578, 23.404], [0.15, 7.134, 23.456], [10.575, 0.307, 19.839], [10.431, 6.791, 18.074], [5.404, 9.527, 21.447], [5.396, 1.555, 21.643], [5.466, 10.321, 17.51], [8.899, 8.28, 23.03], [7.146, 5.691, 21.93], [1.641, 3.175, 17.547], [1.23, 3.682, 12.088], [3.646, 0.442, 21.926], [7.136, 4.324, 23.407], [1.902, 9.527, 21.443], [3.354, 8.336, 18.731], [5.392, 3.03, 23.032], [1.34, 6.769, 13.251], [0.158, 2.924, 19.571], [7.087, 6.514, 17.749], [8.887, 4.279, 21.449], [7.15, 7.132, 23.458], [1.893, 4.277, 21.446], [5.409, 3.915, 19.295], [10.638, 4.324, 23.403], [3.641, 4.327, 23.404], [5.413, 5.226, 17.729], [7.251, 1.404, 17.435], [9.654, 9.496, 15.438], [4.835, 1.326, 11.736], [9.208, 0.109, 17.654], [0.199, 4.98, 13.392], [7.295, 10.532, 15.513], [6.932, 5.374, 15.694], [5.49, 8.309, 11.923], [3.255, 5.112, 16.252], [3.131, 2.766, 15.58], [2.454, 9.241, 10.183], [0.093, 7.84, 16.492], [7.628, 1.526, 13.708], [5.218, 10.038, 13.655], [8.932, 6.028, 14.447], [3.564, 1.409, 17.537], [5.183, 3.812, 15.675], [7.472, 7.823, 15.964], [3.072, 8.644, 12.216], [6.528, 7.142, 13.585]]}, "notes_on_the_results": {"known_limit": "Where our DFT code holds a lanthanide's 4f shell in the core, it uses pslibrary's PAW files with an added f projector. That projector was set by agreement with VASP, so a repeat in VASP isn't wholly independent. "}, "run_times": ["melt and quench of 2 cells with the learned potential PET-MAD, 64 runs (164 atoms): 3,372 to 6,911 s each on 4 vCPUs (AMD EPYC).", "r²SCAN relaxation in our DFT code, 128 runs (164 atoms): 130 to 1,704 s each on 16 vCPUs (AMD EPYC, Intel Xeon).", "HSE06 single point in our DFT code, 4 runs (164 atoms): 450 to 790 s each on 16 vCPUs (AMD EPYC)."]}